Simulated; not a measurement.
{"formula": "BaLa2Ti3O10", "space_group": "Cmcm", "property": "Seebeck coefficient against doping and temperature", "of": {"carriers": "electrons"}, "method": {"name": "Boltzmann equation at a constant relaxation time, on r²SCAN's bands with spin–orbit coupling", "program": "The DFT code and BoltzTraP2 26.3.1", "known_error": "In our only tests with gaps over 1 eV in r²SCAN, on three oxides and TiCoSb, whose gaps reach 2.2 eV, it fell short of all 14 measured coefficients, typically by a third. Our checks add no k-points between the lines that a note describes, so a value can occasionally be off by several times what they show, above all where many bands cross near an edge, as in a supercell."}, "notes": ["Each mass is that of one parabolic band with as many electrons and the same conductivity or Seebeck coefficient.", "While one sign of carrier conducts, the coefficient depends on how the relaxation time changes with energy, and not on its length. The second set of values has scattering in proportion to the density of states, which in doped crystals missed measurements by more, nearly always falling short, and sometimes had the wrong sign.", "Doping only moves the Fermi level in the static crystal's bands, which is crude at 10²¹ per cm³. Phonon drag and polarons are left out, and whether the crystal can be so doped or so heated isn't calculated.", "The remaining notes are on the crystal's structure and ground state.", "The gap in r²SCAN is typically 20 to 30% too narrow, by our tests."], "caution": "Some of these results are doubtful; see the notes after them.", "values": {"net_doping_per_cm3": [1e+18, 1e+19, 1e+20, 1e+21], "seebeck_coefficient_microvolt_per_K": {"300 K": [-481, -283, -94, -34], "600 K": [-541, -343, -147, -57], "900 K": [-579, -381, -186, -74]}, "seebeck_coefficient_with_scattering_by_density_of_states_microvolt_per_K": {"300 K": [-478, -279, -89, 24], "600 K": [-534, -336, -138, 19], "900 K": [-563, -365, -166, 6]}, "seebeck_coefficient_by_axis_microvolt_per_K": {"a": {"300 K": [-481, -283, -93, -31], "600 K": [-541, -343, -147, -53], "900 K": [-579, -381, -185, -72]}, "b": {"300 K": [null, null, null, -52], "600 K": [null, null, null, -95], "900 K": [null, null, null, -126]}, "c": {"300 K": [-481, -283, -94, -37], "600 K": [-541, -343, -147, -60], "900 K": [-580, -382, -186, -76]}}, "conductivity_over_relaxation_time_1e18_per_ohm_m_s": {"300 K": [0.038, 0.38, 3.7, 28], "600 K": [0.037, 0.37, 3.6, 27], "900 K": [0.035, 0.35, 3.4, 27]}, "conductivity_over_relaxation_time_by_axis_1e18_per_ohm_m_s": {"a": {"300 K": [0.061, 0.6, 5.9, 42], "600 K": [0.058, 0.58, 5.6, 42], "900 K": [0.056, 0.56, 5.4, 41]}, "b": {"300 K": [null, null, null, 0.0052], "600 K": [null, null, null, 0.0038], "900 K": [null, null, null, 0.0032]}, "c": {"300 K": [0.054, 0.54, 5.2, 41], "600 K": [0.052, 0.52, 5.1, 41], "900 K": [0.05, 0.5, 4.9, 40]}}, "fermi_level_above_the_conduction_band_bottom_eV": {"300 K": [-0.09, -0.03, 0.07, 0.49], "600 K": [-0.22, -0.1, 0.05, 0.48], "900 K": [-0.37, -0.19, 0.02, 0.46]}, "conductivity_mass_in_electron_masses": {"300 K": [0.74, 0.74, 0.76, 1.0], "600 K": [0.77, 0.77, 0.79, 1.0], "900 K": [0.8, 0.8, 0.82, 1.0]}, "seebeck_mass_in_electron_masses": {"300 K": [0.91, 0.89, 0.72, 1.1], "600 K": [0.72, 0.72, 0.64, 0.96], "900 K": [0.65, 0.65, 0.61, 0.86]}, "highest_power_factor_over_relaxation_time_1e10_W_per_m_K2_s": {"300 K": 4.1, "600 K": 8.8, "900 K": 15}, "doping_at_that_power_factor_per_cm3": {"300 K": 4e+19, "600 K": 1e+21, "900 K": 1e+21}, "seebeck_coefficient_at_that_power_factor_microvolt_per_K": {"300 K": -169, "600 K": -57, "900 K": -74}, "with_a_coefficient_of_at_least_100_microvolt_per_K": {"highest_power_factor_over_relaxation_time_1e10_W_per_m_K2_s": {"600 K": 7.9, "900 K": 12}, "doping_at_that_power_factor_per_cm3": {"600 K": 8e+19, "900 K": 1e+20}, "seebeck_coefficient_at_that_power_factor_microvolt_per_K": {"600 K": -169, "900 K": -167}}, "gap_of_these_bands_eV": 2.53}, "structure": {"cell": {"a": 3.914, "b": 28.37, "c": 7.679}, "sites": [["Ba", "4c", 0, 0.2589, 0.25], ["La", "4c", 0, 0.4266, 0.25], ["La", "4c", 0, 0.579, 0.25], ["Ti", "4a", 0, 0, 0], ["Ti", "8f", 0, 0.1473, 0.5039], ["O", "4b", 0, 0.5, 0], ["O", "4c", 0, 0.1456, 0.25], ["O", "4c", 0, 0.875, 0.25], ["O", "4c", 0, 0.9865, 0.25], ["O", "8f", 0, 0.0669, 0.0424], ["O", "8f", 0, 0.2081, 0.5433], ["O", "8f", 0, 0.367, 0.0064]], "relaxed_in": "r²SCAN", "starting_structure": "a calculated one from the Materials Project"}, "ground_state": {"method": "r²SCAN", "program": "dft", "energy_above_hull_meV_per_atom": 0, "magnetic_order": "none"}, "notes_on_the_results": {"notes": ["The bands have a gap of 2.53 eV, against a gap of 2.53 eV without spin–orbit coupling. r²SCAN puts empty f bands too low and filled ones too high, so these results would be unreliable if the narrow f bands of La lay near a band edge, which this calculation doesn't tell.", "The sums count the calculated bands' states within 1.2 eV of the band edges, with BoltzTraP2's limit on the Fermi function's argument (fd._FD_XMAX) set to 60. For the second set, our script finds the mean squared velocity at each energy in bins of 0.005 meV, on up to eight randomly shifted k-meshes.", "BoltzTraP2 interpolated the bands from 386 k-points that symmetry leaves distinct, and misses further points near the edges by about 2 meV. The crystal's lattice planes lie up to 14.2 Å apart, so each k-point near a band edge was put on a line of 16 across the zone, at right angles to those planes. As a check, the sums were repeated with lines of half as many, and with a Fourier series that is smoother from one line to the next, each time with other random shifts. That changes the given tables of Seebeck coefficients and conductivities by 4% or less, with a coefficient's size taken as at least 86 μV/K and at most 500. Any that it changes by over 5%, or doesn't give, is null, as is an axis's coefficient wherever its conductivity is. So is any mass or power factor that rests on one, or itself changes by over 10%, or whose best doping isn't settled.", "The values without an axis are for grains of all orientations side by side. It can conduct under 5% as well along b as it does at best, so the coefficient there is of little use.", "The highest power factor is sought among the dopings of 10¹⁷ to 10²¹ per cm³ that give the coefficient the carriers' own sign, and leave the Fermi level within 0.5 eV of the gap. At 600 and 900 K it is still rising at one of those limits. At 600 and 900 K its coefficient is under 100 μV/K in size, so the carriers' own conduction of heat would leave a poor thermoelectric."]}, "run_times": {"this_property": ["r²SCAN+SOC single point with band energies, 3 runs (32 atoms, 36 k-points): from 39 s (bands at 15 k-points) to 97 s (bands at 82 k-points) on 16 vCPUs (AMD EPYC), summing to 3.3 min.", "r²SCAN+SOC single point with band energies, 2 runs (32 atoms, 36 k-points): 5.1 min (bands at 147 k-points) and 6.2 min (bands at 146 k-points) on 16 vCPUs (Intel Xeon).", "BoltzTraP2, band interpolation and Boltzmann transport, 3 runs (32 atoms, 28 bands): from 16 s (214 irreducible k-points) to 27 s (386 irreducible k-points) on 4 vCPUs (AMD EPYC), summing to 66 s.", "Together these used 4.0 vCPU-hours."]}}